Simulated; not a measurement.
{"formula": "K2Pa(PO4)2", "space_group": "P-3", "property": "effective masses", "method": {"name": "r²SCAN without spin–orbit coupling or phonons, as the bare bands' conductivity masses, averaged over each edge's carriers at 300 K", "program": "The DFT code and BoltzTraP2 26.3.1"}, "notes": ["A carrier's mass is the harmonic mean over directions.", "The distance to the next band is the least at one k-point, among the states within 0.1 eV of the edge.", "A density-of-states mass is that of one band with both spins which would hold as many carriers.", "The moments are held in their order, which a real crystal may have lost at 300 K. Another order, even of nearly the same energy, can halve or double a heavy mass.", "Values are capped at 50 mₑ. A heavier mass is only rough, and the interpolation's noise can make it far too light.", "In reality an actinide's 5f bands are much changed by spin–orbit coupling and by correlation, which are left out, so the figures for any edge that is made of them are only a rough guide.", "The remaining notes are on the crystal's structure and ground state.", "Few compounds of Pa have been made, so a missing competing phase is likelier than usual.", "A partly filled 5f shell has several states in r²SCAN, and a calculation can end in one that is up to 0.1 eV per atom above the lowest, with another gap and another ranking of the magnetic orders.", "r²SCAN puts the filled 5f levels of protactinium too high and the empty ones too low, so the real gap may be much wider than r²SCAN's, as it was by 1.5 to 2 eV in our tests of three dioxides.", "With spin–orbit coupling a gap in r²SCAN is usually too narrow, so it needn't be nearer the real one than the gap without.", "r²SCAN can choose the wrong magnetic order, or give one to a crystal that really has none."], "caution": "Some of these results are doubtful; see the notes after them.", "values": {"electron_mass_mₑ": 11, "electron_masses_by_direction_mₑ": {"in the ab plane": 7.2, "along c": "over 50"}, "electron_density_of_states_mass_mₑ": 11, "effective_density_of_conduction_states_at_300_K_per_cm3": 9.1e+20, "conduction_bottom_at": "L", "distance_to_the_next_conduction_band_of_its_spin_eV": 0.0, "distance_to_the_conduction_bottom_of_the_other_spin_eV": 0.19, "hole_mass_mₑ": "over 50", "hole_masses_by_direction_mₑ": {"in the ab plane": "over 50", "along c": "over 50"}, "hole_density_of_states_mass_mₑ": 22, "effective_density_of_valence_states_at_300_K_per_cm3": 2.6e+21, "valence_top_at": "Γ", "distance_to_the_next_valence_band_of_its_spin_eV": "over 3", "distance_to_the_valence_top_of_the_other_spin_eV": "over 3"}, "structure": {"cell": {"a": 5.259, "c": 9.381}, "sites": [["K", "2d", "1/3", "2/3", 0.3551], ["Pa", "1a", 0, 0, 0], ["P", "2d", "1/3", "2/3", 0.7947], ["O", "2d", "1/3", "2/3", 0.6338], ["O", "6g", 0.0738, 0.3767, 0.8535]], "relaxed_in": "r²SCAN", "starting_structure": "a guess, made by putting other elements into another crystal's structure, and relaxing or resizing it with learned potentials"}, "ground_state": {"method": "r²SCAN", "program": "dft", "energy_above_hull_meV_per_atom": 0, "magnetic_order": "ferromagnetic", "kind_of_order_is_decided_in_this_method": false}, "notes_on_the_results": {"notes": ["Electrons, whose edge lies at L: 7.19 mₑ in the ab plane and 220 along c, with a harmonic mean of 10.6. Their density-of-states mass, that of one band with both spins which would hold as many carriers as all their valleys do, is 11.0 mₑ. At the edge's own wavevector, the next band of its spin lies 0.12 eV higher. Among the states within 0.1 eV of the edge, that vertical distance falls to zero. The other spin's edge lies about 0.19 eV higher.", "Holes, whose edge lies at Γ: 460 mₑ in the ab plane and 92000 along c, with a harmonic mean of 680. Their density-of-states mass, that of one band with both spins which would hold as many carriers as all their valleys do, is 21.9 mₑ. At the edge's own wavevector, the next band of its spin lies 3.55 eV lower. Among the states within 0.1 eV of the edge, that vertical distance is no smaller. The other spin's edge lies about 3.55 eV lower.", "HSE06 puts the conduction bottom at Γ, so the electrons' masses may differ from these.", "The gap of these bands, 1.58 eV, is well under HSE06's, 3.35, so their edges may be other states than the real ones, or have other shapes.", "The remaining notes are on the crystal's structure and ground state.", "The ground state's moments on protactinium are the spins alone, without the orbital moments that spin–orbit coupling brings. The real moments on protactinium, and their order, may be quite different, or they may vanish.", "The magnetic order is undecided, since the lowest states are too close to rank with confidence."], "on_the_method": {"known_error": "We have no test on magnets or on bands as narrow as its electrons' and holes', whose masses depend strongly on the functional, and whose real carriers often hop as small polarons."}}, "run_times": {"this_property": ["r²SCAN single point with band energies, 5 runs (13 atoms, 196 k-points, spin-polarised): from 8 s (bands at 52 k-points) to 25 s (bands at 320 k-points) on 16 vCPUs (AMD EPYC), summing to 86 s.", "BoltzTraP2, band interpolation and Boltzmann transport (13 atoms, 12 bands, 313 irreducible k-points): 5 s on 4 vCPUs (AMD EPYC).", "Together these used 23 vCPU-minutes."]}}